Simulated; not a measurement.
{"material": "A free film of polar orthorhombic (Pca2₁) ZrO2 with (111) faces, 5 layers of cations thick, at its crystal's own lattice, with 3 × (H2O taken up) on each face of the cell, with 1 × (H⁺ taken off on the polarisation's positive face and H⁺ added on its negative one) in the cell", "series": ["A free film of polar orthorhombic (Pca2₁) ZrO2 with (111) faces, 5 layers of cations thick, at its crystal's own lattice, with n × (H2O taken up) on each face of the cell, with 1 × (H⁺ taken off on the polarisation's positive face and H⁺ added on its negative one) in the cell. What changes is the number n.", "A free film of polar orthorhombic (Pca2₁) ZrO2 with (111) faces, 5 layers of cations thick, at its crystal's own lattice, with 3 × (H2O taken up) on each face of the cell. What changes is what cancels the polarisation's bound charge.", "A free film of a compound in the phase polar orthorhombic (Pca2₁) with (111) faces, 5 layers of cations thick, at its crystal's own lattice, with 3 × (H2O taken up) on each face of the cell, with 1 × (H⁺ taken off on the polarisation's positive face and H⁺ added on its negative one) in the cell. What changes is the compound."], "method": "Plane-wave PAW DFT in VASP 6.6.1, with static nuclei and a 600 eV cutoff, on a neutral periodic film of Zr20O46H12 with 14 Å of vacuum and a dipole correction. It was cut from the crystal's r²SCAN+rVV10 structure (indexed on a cell of 5.273, 5.062 and 5.085 Å at 90.0°, 90.0° and 90.0°), with a face of 7.175 × 7.310 Å at 60.8°. Energies are on a 1×2 k-mesh that is shifted off Γ. Levels are on a 2×2 one with Γ, which can miss a band's edge, and so are HSE06's energies, as differences from r²SCAN+rVV10's. One-shot HSE06 is HSE06's energy and levels on r²SCAN+rVV10's orbitals, without self-consistency. There is no vibrational energy, substrate or electrode. The learned potential PET-MAD, with an electrostatic term of ours, relaxed 1266 arrangements of a face on 1 cut of the crystal, with the inside held, and then 48 whole films. With its steps, r²SCAN+rVV10 relaxed 6 structures, and this is the lowest that keeps the phase. The others ended +0.08, +0.08, +0.09, +0.20 and +0.20 eV from it. No larger cell was searched, and no other phase unless the film fell into it. Every atom was free, with no symmetry. The other functionals' values are single points on that structure and on its crystal's. By our own marks, a film keeps its phase if at most a twentieth of its middle layers' bonds break, as few are new, and as vectors they lie within 0.35 Å of the crystal's on average. A bond that moves by over 1.2 Å counts as broken.", "known_errors": ["We have no measured energy for this sort of ending.", "The crystals' ionisation energies in HSE06, one-shot or self-consistent, against 9 from photoemission on oxides and GaN: 7% off on average (our mark is 10%), and 3 are too large in size; the changes between them are 71% off (mark 50%), and 24 of 27 go the right way. This missed our marks.", "A search with twice the effort, from another seed, found a lower form, by over 0.02 J/m², in 3 of 34 films with an ending or moved ions that keep their phase. The largest gain was 0.09 J/m², or 8% of their mean surface energy.", "The records give the forms so found, but a film with no such start may have missed as much.", "With hydrogen on the faces, the levels depend on which of several nearly tied arrangements is lowest. In 33 of our first 94 watered films with several forms, those within 0.1 eV of each other differed by over 0.5 eV in the vacuum's step, and by up to 1.9 eV, or 30% of an ionisation energy.", "In PBEsol, Quantum ESPRESSO's energies for each area differ from VASP's by 1.1% on average, in 82 of our bare films.", "On average over the 319 of our bare ZrO2 films that had both, one-shot HSE06 differs from self-consistent HSE06 by 0.2% in the energy for each area, +0.05 eV (+0.6%) in the ionisation energy and +0.12 eV (+2.4%) in the gap."], "thickness_at_the_crystal's_density_nm": 1.48, "r²SCAN+rVV10_phase": "Of the 53 bonds that its middle has as cut, it has broken 0, and it has made 0 new. As vectors they lie 0.04 Å from the crystal's. The coordination there is 6.8. So it keeps its phase.", "energies": {"about": "The film's energy over that of its crystal and the gases, for the area of its two faces, so it's their mean. The cell takes up 6 H2O, as free molecules at 0 K.", "surface_energy_J_per_m2": {"r²SCAN+rVV10": 0.023, "r²SCAN": -0.037, "PBEsol": -0.081, "LDA": -0.294, "one-shot HSE06": 0.073}, "the_compound's_usual_phase": "monoclinic (P2₁/c)", "the_film's_energy_over_that_phase's_crystal_and_the_gases_meV_per_cation": {"r²SCAN+rVV10": 41.2, "r²SCAN": 39.4, "PBEsol": 29.0, "LDA": -43.7, "one-shot HSE06": 83.4}, "its_own_crystal's_part_of_that_meV_per_cation": {"r²SCAN+rVV10": 34.8, "r²SCAN": 50.0, "PBEsol": 52.3, "LDA": 40.1, "one-shot HSE06": 62.4}, "coverage": "6.56 × (H2O taken up) per nm²", "energy_of_the_change_from_the_bare_film_eV": {"for": "the whole cell", "r²SCAN+rVV10": -8.947, "r²SCAN": -7.914, "PBEsol": -7.84, "LDA": -10.439, "one-shot HSE06": -6.694, "methods_agree_on_the_sign": "yes"}}, "r²SCAN+rVV10_stress": {"about": "The film's stress beyond its crystal's, as the mean of its two faces. It's positive where a face would shrink, and x is along the cell's first axis.", "surface_stress_N_per_m": {"xx": 1.15, "yy": 1.31, "xy": -0.35}}, "r²SCAN+rVV10_polarisation": {"the_crystal's_bound_charge_by_formal_charges": "0.91 e on each face of the cell (32 μC/cm²), positive on the bottom", "opposite_charge_of_the_moved_ions_e": 1, "cations'_mean_shift_against_the_anions_along_x_y_and_the_normal_A": {"in_the_crystal": [0.205, -0.115, -0.169], "in_the_film's_middle": [0.213, -0.123, -0.183]}, "about_that_shift": "The film's is the crystal's, plus the mean change in each middle cation's offset from the centre of the 8 anions that are its nearest in the unstrained crystal. ", "that_shift_in_the_middle_along_the_crystal's_as_percent_of_it": 106}, "levels_eV": {"the_top's_vacuum_over_the_bottom's": {"r²SCAN+rVV10": 0.43, "r²SCAN": 0.43, "PBEsol": 0.43, "LDA": 0.46}, "about_the_edges": "Against the vacuum beside each face. The film's own edges are its last filled and first empty levels, wherever in the film they lie. The crystal's edges are those of the bulk, placed by the mean potential at the middle layers' cations, so they leave out surface states and confinement.", "the_film's_own_edges": {"r²SCAN+rVV10": {"top": {"ionisation_energy": 6.33, "electron_affinity": 1.9}, "bottom": {"ionisation_energy": 5.9, "electron_affinity": 1.47}, "gap": 4.43}, "one-shot HSE06": {"top": {"ionisation_energy": 7.08, "electron_affinity": 1.42}, "bottom": {"ionisation_energy": 6.65, "electron_affinity": 0.99}, "gap": 5.66}}, "the_crystal's_edges": {"r²SCAN+rVV10": {"top": {"ionisation_energy": 6.24, "electron_affinity": 1.86}, "bottom": {"ionisation_energy": 5.82, "electron_affinity": 1.43}, "gap": 4.39}, "one-shot HSE06": {"top": {"ionisation_energy": 6.99, "electron_affinity": 1.38}, "bottom": {"ionisation_energy": 6.56, "electron_affinity": 0.96}, "gap": 5.6}}, "change_in_the_crystal's_ionisation_energy_from_the_bare_film_as_the_faces'_mean": {"r²SCAN+rVV10": -1.41, "one-shot HSE06": -1.42, "methods_agree_on_the_sign": "yes"}}, "r²SCAN+rVV10_structure": {"about": "Coordinations are Hoppe's effective ones, with their weighted bond lengths. An anion's charge is Bader's, with its hydrogens'. A face's anions are those down to 1.2 Å under its outer layer of cations.", "space_group_within_0.05_A": "P1", "its_cut_leaves_two_like_faces": false, "the_crystal": {"coordination": 6.8, "bond_A": 2.148, "bader_charge_e": 2.68, "anions": ["4 O on 3 cations at 2.12 Å, -1.33 e", "4 O on 4 cations at 2.19 Å, -1.35 e"]}, "layers_of_cations_from_the_top": {"coordination": [6.6, 6.7, 6.8, 6.7, 6.6], "bond_A": [2.147, 2.147, 2.149, 2.154, 2.16], "bader_charge_e": [2.68, 2.68, 2.68, 2.68, 2.67]}, "spacings_between_them_A": [2.959, 2.963, 2.953, 2.928], "their_changes_from_the_crystal's_percent": [-0.2, -0.1, -0.4, -1.3], "each_face's_anions_and_any_foreign_ones_inside": {"top": ["4 O on 3 cations at 2.14 Å, -1.33 e", "2 O on 4 cations at 2.18 Å, -1.35 e", "1 OH on 1 cation at 2.17 Å, -0.70 e", "2 OH on 2 cations at 2.20 Å, -0.70 e", "2 OH2 on 1 cation at 2.37 Å, +0.01 e"], "bottom": ["3 O on 3 cations at 2.16 Å, -1.30 e", "2 O on 4 cations at 2.20 Å, -1.34 e", "1 OH on 1 cation at 2.18 Å, -0.71 e", "3 OH on 2 cations at 2.21 Å, -0.70 e", "1 OH on 3 cations at 2.32 Å, -0.71 e"]}, "cell_A": [[7.175, 0.0, 0.0], [3.572, 6.378, 0.0], [0.0, 0.0, 31.1]], "fractional_positions": {"H": "0.9973 0.7833 0.7754; 0.7987 0.5748 0.7731; 0.2034 0.7974 0.7718; 0.5989 0.3362 0.7622; 0.2204 0.1887 0.7577; 0.3661 0.3719 0.7545; 0.7665 0.8445 0.7396; 0.9490 0.1296 0.2582; 0.4949 0.5798 0.2546; 0.8178 0.4443 0.2488; 0.7801 0.8762 0.2480; 0.5991 0.2745 0.2246", "O": "0.0496 0.8846 0.7725; 0.4521 0.4474 0.7589; 0.8833 0.6171 0.7563; 0.2620 0.2497 0.7347; 0.7192 0.9765 0.7221; 0.3156 0.8615 0.7131; 0.8030 0.3173 0.7120; 0.1439 0.6398 0.6947; 0.6688 0.6830 0.6730; 0.1306 0.1824 0.6622; 0.5051 0.2670 0.6615; 0.9239 0.9521 0.6366; 0.3971 0.6485 0.6253; 0.9827 0.5435 0.6210; 0.4691 0.9920 0.6164; 0.7992 0.3359 0.6011; 0.3279 0.3610 0.5778; 0.7919 0.8632 0.5673; 0.1681 0.9537 0.5651; 0.5813 0.6334 0.5393; 0.0459 0.3440 0.5311; 0.6467 0.2269 0.5270; 0.1316 0.6778 0.5226; 0.4581 0.0220 0.5074; 0.9874 0.0462 0.4819; 0.4516 0.5405 0.4714; 0.8203 0.6430 0.4696; 0.2330 0.3146 0.4457; 0.6990 0.0374 0.4363; 0.3121 0.9092 0.4328; 0.7923 0.3619 0.4265; 0.1117 0.7106 0.4162; 0.6477 0.7395 0.3859; 0.1109 0.2259 0.3756; 0.4523 0.3394 0.3746; 0.8742 0.0028 0.3505; 0.3178 0.7690 0.3498; 0.9784 0.6012 0.3393; 0.7272 0.4215 0.3314; 0.4485 0.0526 0.3274; 0.2991 0.4298 0.2902; 0.0655 0.0701 0.2794; 0.7879 0.9004 0.2783; 0.4237 0.7160 0.2690; 0.8842 0.5126 0.2646; 0.6787 0.2944 0.2472", "Zr": "0.9917 0.9959 0.6975; 0.9822 0.4776 0.6930; 0.4764 0.5377 0.6890; 0.4609 0.0144 0.6840; 0.6633 0.6711 0.5992; 0.6478 0.1640 0.5979; 0.1384 0.2164 0.5941; 0.1282 0.7044 0.5917; 0.3214 0.3560 0.5054; 0.3092 0.8460 0.5017; 0.7991 0.9016 0.4992; 0.7890 0.3863 0.4955; 0.9843 0.0355 0.4092; 0.9707 0.5320 0.4080; 0.4646 0.5824 0.4046; 0.4473 0.0727 0.4003; 0.6428 0.7226 0.3153; 0.6225 0.2240 0.3124; 0.1150 0.3009 0.3115; 0.1308 0.7588 0.3064"}}, "run_times": ["a crystal's r²SCAN+rVV10 relaxation in VASP, with steps from PET-MAD, 2 runs (12 atoms): 274 to 1,361 s each on 16 vCPUs (AMD EPYC).", "a search of the faces with the learned potential PET-MAD, 5 runs (60 to 78 atoms): 288 to 1,581 s each on 16 vCPUs (AMD EPYC, Intel Xeon).", "a film's r²SCAN+rVV10 relaxation in VASP, with steps from PET-MAD, 9 runs (60 to 78 atoms): 636 to 2,165 s each on 16 vCPUs (AMD EPYC).", "relaxations with the learned potential PET-MAD, 2 runs (60 to 78 atoms): 54 to 103 s each on 8 vCPUs (AMD EPYC, Intel Xeon).", "a film's single points in VASP, in r²SCAN+rVV10, r²SCAN, PBEsol and the LDA, with Bader's charges by critic2, 2 runs (60 to 78 atoms): 1,589 to 2,123 s each on 16 vCPUs (AMD EPYC, Intel Xeon).", "a film's one-shot HSE06 single point in VASP, after one in r²SCAN+rVV10 (78 atoms): 1,274 s on 32 vCPUs (AMD EPYC).", "a crystal's single points in VASP, in r²SCAN+rVV10, r²SCAN, PBEsol and the LDA, with Bader's charges by critic2 (12 atoms): 209 s on 8 vCPUs (Intel Xeon).", "a crystal's one-shot HSE06 single point in VASP, after one in r²SCAN+rVV10, 3 runs (12 atoms): 171 to 297 s each on 8 vCPUs (AMD EPYC).", "a crystal's single points in VASP, in r²SCAN+rVV10, r²SCAN, PBEsol and the LDA, with Bader's charges by critic2, 2 runs (12 atoms): 179 to 240 s each on 16 vCPUs (AMD EPYC).", "a film's one-shot HSE06 single point in VASP, after one in r²SCAN+rVV10 (60 atoms): 1,203 s on 16 vCPUs (AMD EPYC).", "a molecule's r²SCAN+rVV10 relaxation in VASP, and its single points in the other functionals (3 atoms): 457 s on 16 vCPUs (AMD EPYC)."]}